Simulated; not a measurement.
{"formula": "MnCrF4", "space_group": "P2_1/c", "property": "surface energy and band edges", "of": {"face": "(0 0 1)", "termination": "F, with F at 0.21 Å and MnCr at 0.89 Å beneath it as cut"}, "method": {"name": "r²SCAN+U (U = 1.7 eV on Mn and 1 eV on Cr) on a slab, with HSE06 for the band edges that are marked so", "program": "dft", "known_error": "Magnets with a gap are untested, and on ten faces of other crystals ionisation energies were on average 0.8 eV too low in r²SCAN and 0.4 eV off in HSE06, and up to 1.7 and 1.1 too low. No slab in those tests had a U."}, "notes": ["The slab was started in the crystal's magnetic order, and no other was tried at the face.", "The moments are sizes, for each element's outermost atoms, however deep those lie. Each is within a sphere whose radius is about 0.4 of its atom's shortest bond, so a change in that bond at the face changes the value by that alone.", "The cut breaks 7.3 Cr–F (2.40 Å) and 7.3 Mn–F (2.17 Å) bonds per nm², for the two new faces together.", "In the slab's middle, the orbitals that have a U started from the crystal's own filling. Near its faces they went on from a thinner slab's, which had started from that too. The free atoms were slightly shaken. The outer ions' other fillings weren't searched, and one may lie lower.", "The slab is bare and stoichiometric. A learned potential (PET-OMat) chose its cut and starting positions, from which r²SCAN+U relaxed it, with its middle held. A reconstruction may have been missed.", "The remaining notes are on the crystal's structure and ground state.", "In our tests on five chlorides and bromides, the gap in r²SCAN with a U was up to 1.5 eV too narrow. We have tested no fluoride, whose gap may be several eV too narrow.", "r²SCAN+U can choose the wrong magnetic order, or give one to a crystal that really has none."], "caution": "Some of these results are doubtful; see the notes after them.", "structure": {"cell": {"a": 5.697, "b": 4.83, "c": 6.037, "beta": 109.39}, "sites": [["Mn", "2a", 0, 0, 0], ["Cr", "2d", 0.5, 0, 0.5], ["F", "4e", 0.1633, 0.186, 0.3437], ["F", "4e", 0.3364, 0.7068, 0.6189]], "relaxed_in": "r²SCAN+U (U = 1.7 eV on Mn and 1 eV on Cr)", "starting_structure": "a calculated one from the Alexandria database", "slab": {"atoms": 36, "thickness_A": 17.1, "surface_cell": {"a": 4.83, "b": 5.7, "gamma": 90.0}}}, "values": {"surface_energy_J_per_m2": 0.41, "ionisation_energy_eV": 4.94, "electron_affinity_eV": 2.77, "ionisation_energy_hse06_eV": 5.83, "electron_affinity_hse06_eV": 2.22, "gap_at_face_eV": 2.17, "tensile_surface_stress_averaged_over_directions_N_per_m": 0.5, "outer_atoms_move_out_from_slab_middle_A": {"F": -0.16}, "moment_within_spheres_of_topmost_atoms_μB": {"Mn": 4.12, "Cr": 3.02}, "their_moment_within_spheres_in_the_crystal_μB": {"Mn": 4.22, "Cr": 3.08}}, "ground_state": {"method": "r²SCAN+U", "program": "dft", "energy_above_hull_meV_per_atom": 15, "magnetic_order": "antiferromagnetic"}, "notes_on_the_results": {"notes": ["In HSE06 the crystal and the slab may have their open shells in different states, so its band edges are less sure.", "The remaining notes are on the crystal's structure and ground state.", "The lowest calculated mixture of competing phases rests on the fitted energy of Cr, with which that metal's compounds are usually off by 0.1 eV for each of its atoms, and seldom by over 0.3. Alloys and other metal-rich compounds of Cr are left out in r²SCAN+U, and one of them might lower the mixture."]}, "run_times": {"this_property": ["The learned potential PET-OMat, first guess at the structure, which DFT may not use (12 atoms): 13 s on 4 vCPUs (AMD EPYC).", "The learned potential PET-OMat, screening and relaxations of candidate slabs, 3 runs (at most 96 atoms): from 65 s (1 face) to 6.2 min (13 faces) on 16 vCPUs (AMD EPYC), summing to 9.3 min.", "r²SCAN+U relaxation in a fixed cell, 9 runs (spin-polarised): from 14 s (12 atoms, 100 k-points, 4 steps) to 2.1 min (36 atoms, 12 k-points, cell with vacuum, 6 steps) on 16 vCPUs, summing to 9.0 min.", "r²SCAN+U single point, 11 runs (spin-polarised): from 12 s (12 atoms, 100 k-points) to 1.9 min (36 atoms, 20 k-points, cell with vacuum) on 16 vCPUs, summing to 9.3 min.", "r²SCAN+U single point, 2 runs (spin-polarised): 26 s (12 atoms, 80 k-points) and 36 s (24 atoms, 6 k-points, cell with vacuum) on 4 vCPUs (Intel Xeon).", "r²SCAN+U single point with band energies, 3 runs (spin-polarised, cell with vacuum): from 2.9 min (36 atoms, 20 k-points, bands at 29 k-points) to 4.1 min (60 atoms, 16 k-points, bands at 29 k-points) on 16 vCPUs (Intel Xeon), summing to 10 min.", "r²SCAN+U single point with band energies (12 atoms, 48 k-points, bands at 1 k-point, spin-polarised): 16 s on 4 vCPUs (Intel Xeon).", "HSE06 single point with band energies (12 atoms, 48 k-points, bands at 2 k-points, spin-polarised): 37 s on 16 vCPUs (Intel Xeon).", "HSE06 single point, 3 runs (spin-polarised, cell with vacuum): from 9.8 min (24 atoms, 6 k-points) to 16 min (36 atoms, 6 k-points) on 16 vCPUs, summing to 37 min.", "Together these used 20 vCPU-hours.", "These runs were for 3 cuts of its faces together."]}}